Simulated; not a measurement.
{"formula": "RhCuGe", "space_group": "P4/nmm", "property": "relaxed structure and formation energy", "method": {"name": "r²SCAN", "program": "dft", "known_error": "On alloys and other crystals with few anions or none in our tests, it missed measured formation enthalpies by 0.05 eV per atom and volumes by 1.5% on average. Its competing phases and elements may have used any of our builds. Put on one zero, their energies agreed within 0.13 meV per atom in nine of ten, but about one magnetic run in fifty ended in another state."}, "notes": ["A learned potential took the relaxation's first steps, and DFT finished it. No distortion of lower symmetry was looked for, except any that an order of spins or orbitals brings, so the crystal may be unstable against one.", "The hull is built from a list of measured and predicted phases of these elements, in the same method. Most of those were relaxed by a learned potential and then loosely by DFT, which in a few left the potential's cell as it was.", "In our tests the cohesive energies of 22 transition metals missed by 0.4 eV per atom on average, and a compound carries its elements' errors in proportion.", "The states at the Fermi level are averaged over about 0.1 eV.", "The formation energy is relative to fcc Rh, fcc Cu and diamond Ge.", "Our list of phases has no other structure of this formula, so none was compared."], "structure": {"origin_choice": 2, "cell": {"a": 3.569, "c": 6.331}, "sites": [["Rh", "2c", 0.25, 0.25, 0.3461], ["Cu", "2a", 0.75, 0.25, 0], ["Ge", "2c", 0.25, 0.25, 0.7251]], "relaxed_in": "r²SCAN", "before_relaxation": {"source": "a calculated one from the Alexandria database", "space_group": "P4/nmm", "origin_choice": 2, "cell": {"a": 3.603, "c": 6.424}, "sites": [["Rh", "2c", 0.25, 0.25, 0.3461], ["Cu", "2a", 0.75, 0.25, 0], ["Ge", "2c", 0.25, 0.25, 0.7244]]}}, "values": {"formation_energy_eV_per_atom": -0.318, "energy_above_hull_meV_per_atom": 55, "cohesive_energy_eV_per_atom": 4.72, "band_gap_eV": 0.0, "states_at_fermi_level_per_eV_per_atom": 0.14, "unenhanced_sommerfeld_coefficient_mJ_per_K2_per_mol_of_atoms": 0.33, "density_g_per_cm3": 9.85, "volume_Å3_per_atom": 13.44, "magnetic_order": "none", "dimensions_of_bonding": 3, "is_polar": false, "nearest_neighbours_Å": {"Rh–Ge": 2.4, "Cu–Ge": 2.49}, "neighbours": {"Rh": "5 Ge (1 at 2.40 and 4 at 2.56 Å) and 4 Cu at 2.83 Å", "Cu": "4 Ge at 2.49 Å, 4 Cu at 2.52 Å and 4 Rh at 2.83 Å [cuboctahedron]", "Ge": "5 Rh (1 at 2.40 and 4 at 2.56 Å) and 4 Cu at 2.49 Å"}, "shortest_distances_of_other_pairs_Å": {"Rh–Rh": 3.19, "Ge–Ge": 3.57}, "lowest_mixture_of_other_formulas": [{"formula": "RhGe", "space_group": "Pnma", "share_of_atoms": 0.667, "formation_energy_eV_per_atom": -0.558, "structure_is_from": "the Materials Project"}, {"formula": "Cu", "share_of_atoms": 0.333}], "energy_above_that_mixture_meV_per_atom": 55}, "notes_on_the_results": {"notes": ["No lower state came from starting with parallel spins."]}, "run_times": {"relaxation_and_ground_state": ["The learned potential PET-MAD, first guess at the structure, which DFT may not use (6 atoms): 14 s on 4 vCPUs (AMD EPYC).", "r²SCAN single point, 5 runs (6 atoms): from 6 s (384 k-points, light settings) to 13 s (1,152 k-points) on 4 vCPUs (AMD EPYC), summing to 47 s.", "r²SCAN relaxation (6 atoms, 486 k-points, 6 steps): 13 s on 4 vCPUs (AMD EPYC).", "r²SCAN relaxation (6 atoms, 1,152 k-points, 4 steps): 8 s on 16 vCPUs (AMD EPYC).", "r²SCAN single point with band energies (6 atoms, 512 k-points, bands at 242 k-points): 18 s on 4 vCPUs (AMD EPYC).", "Together these used 8.3 vCPU-minutes."]}}